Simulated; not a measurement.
{"formula": "BeCN2", "space_group": "Cm", "property": "band gap under pressure", "method": {"name": "r²SCAN+rVV10, from cells of slightly less and more volume with the shape and atoms relaxed, at 0 K", "program": "dft", "known_error": "In our tests of r²SCAN on nine mostly stiff crystals without moments, the gap's dE/d ln V was on average 1.0 eV from the measured one and its dE/dP 7 meV per GPa, though a soft crystal's error per GPa can be many times that."}, "notes": ["Its molecules, chains or layers are only weakly bound to one another, so the modulus, and any slope per GPa, is rough.", "The remaining notes are on the crystal's structure and ground state.", "The gap in r²SCAN+rVV10 is typically 20 to 30% too narrow, by our tests."], "caution": "Some of these results are doubtful; see the notes after them.", "structure": {"cell": {"a": 6.622, "b": 2.461, "c": 4.56, "beta": 107.24}, "sites": [["Be", "2a", 0, 0, 0], ["C", "2a", 0.4977, 0, 0.4811], ["N", "2a", 0.0003, 0, 0.6427], ["N", "2a", 0.494, 0, 0.1969]], "relaxed_in": "r²SCAN+rVV10", "starting_structure": "a calculated one from the Alexandria database"}, "values": {"gap_slope_with_pressure_meV_per_GPa": -34.3, "gap_slope_with_log_volume_eV": 1.15, "least_direct_gap_slope_with_log_volume_eV": 0.5, "hydrostatic_bulk_modulus_GPa": 33.5}, "ground_state": {"method": "r²SCAN+rVV10", "program": "dft", "energy_above_hull_meV_per_atom": 117, "band_gap_eV": 2.63, "magnetic_order": "none"}, "notes_on_the_results": {"notes": ["With 2% less and more volume (steps of 0.02 in ln V), and the shape and atoms relaxed, the pressure changes by +0.73 and −0.60 GPa, which is a bulk modulus of 33.5 GPa. Each 1% of volume changes a by 0.88%, b by 0.04% and c by 0.03%, and the angles too.", "The r²SCAN+rVV10 gap changes by −23 meV when squeezed and by +23 meV when stretched, so dE/d ln V is 1.15 eV and dE/dP is −34.3 meV per GPa.", "The least direct gap changes by −9 meV when squeezed and by +11 meV when stretched, so its dE/d ln V is 0.50 eV and its dE/dP is −15.0 meV per GPa.", "A slope of under 1 eV in the volume is within the method's error, so even its sign is unsure.", "The remaining notes are on the crystal's structure and ground state.", "The crystal lies 117 meV per atom above another structure of this formula, one from our own calculations in space group Cmc2_1."]}, "run_times": {"this_property": ["r²SCAN+rVV10 relaxation in a fixed cell, 9 runs (4 atoms, 1,152 k-points): from 6 s (1 step) to 9 s (5 steps) on 16 vCPUs (AMD EPYC), summing to 69 s.", "r²SCAN+rVV10 single point with band energies, 3 runs (4 atoms, bands at 164 k-points): from 7 s to 8 s (both of those: 240 k-points) on 4 vCPUs (AMD EPYC), summing to 23 s.", "Together these used 20 vCPU-minutes."]}}